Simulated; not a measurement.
{"series": "The ions of TaF₃₋ₙ(OH)ₙ, in the gas", "what_changes": "the number of F ligands that OH replaces, n", "about": "These values are gathered from the members' own records, and the series may have further members that aren't given here. A pair of members is compared in the methods that have both. The methods disagree on it if two put it in opposite orders, each by more than any stated margin, and it's otherwise too close to tell if one is within that margin. Signs are counted likewise. A percentage is null where the mean size is within the margin. Agreement between methods doesn't show that they're right.", "quantities": [{"quantity": "the vertical ionisation energy, in eV", "methods_and_checks": ["Single points in PySCF, in a triple-zeta basis with diffuse functions (quadruple zeta for CCSD(T)), on ωB97X-D3(BJ) structures, with a shared spin–orbit shift and, unless the value is vertical, zero-point energy. A member may never have been made. The check that follows covers only the members that are marked as within it. On 24 measured vertical ionisation energies of transition metals' compounds (d⁰ and d¹⁰ halides and oxides, metallocenes and two carbonyls), ωB97M-V is off by a mean of 0.22 eV (2.3%), which passes the limit of 5% that was set beforehand, as do its trends."], "members": [{"member": "TaF3", "ωB97M-V": 8.4, "PBE0-D3(BJ)": 8.23, "r²SCAN-D4": 8.09, "B2GP-PLYP-D3(BJ)": 8.29, "CCSD(T)": 8.35}, {"member": "TaF2(OH)", "ωB97M-V": 7.68, "PBE0-D3(BJ)": 7.51, "r²SCAN-D4": 7.37, "B2GP-PLYP-D3(BJ)": 7.57, "CCSD(T)": 7.64}, {"member": "Ta(OH)3", "ωB97M-V": 6.46, "PBE0-D3(BJ)": 6.29, "r²SCAN-D4": 6.17, "B2GP-PLYP-D3(BJ)": 6.36, "CCSD(T)": 6.44}], "agreement": {"margin": 0.05, "all methods": {"on_each_member's_sign": {"agree": 3, "disagree": 0}, "on_each_pair's_order": {"agree": 3, "disagree": 0}}, "PBE0-D3(BJ) against ωB97M-V": {"on_each_member's_sign": {"agree": 3, "disagree": 0}, "on_each_pair's_order": {"agree": 3, "disagree": 0}, "mean_difference": -0.17, "mean_absolute_difference_as_percent_of_the_mean_size": 2.3, "mean_absolute_difference_in_changes_between_members_as_percent_of_their_mean_size": 0.0}, "r²SCAN-D4 against ωB97M-V": {"on_each_member's_sign": {"agree": 3, "disagree": 0}, "on_each_pair's_order": {"agree": 3, "disagree": 0}, "mean_difference": -0.303, "mean_absolute_difference_as_percent_of_the_mean_size": 4.0, "mean_absolute_difference_in_changes_between_members_as_percent_of_their_mean_size": 1.0}, "B2GP-PLYP-D3(BJ) against ωB97M-V": {"on_each_member's_sign": {"agree": 3, "disagree": 0}, "on_each_pair's_order": {"agree": 3, "disagree": 0}, "mean_difference": -0.107, "mean_absolute_difference_as_percent_of_the_mean_size": 1.4, "mean_absolute_difference_in_changes_between_members_as_percent_of_their_mean_size": 0.5}, "CCSD(T) against ωB97M-V": {"on_each_member's_sign": {"agree": 3, "disagree": 0}, "on_each_pair's_order": {"agree": 3, "disagree": 0}, "mean_difference": -0.0367, "mean_absolute_difference_as_percent_of_the_mean_size": 0.5, "mean_absolute_difference_in_changes_between_members_as_percent_of_their_mean_size": 1.5}}}, {"quantity": "the adiabatic ionisation energy, in eV", "methods_and_checks": ["Single points in PySCF, in a triple-zeta basis with diffuse functions (quadruple zeta for CCSD(T)), on ωB97X-D3(BJ) structures, with a shared spin–orbit shift and, unless the value is vertical, zero-point energy. A member may never have been made. Each ion has the lowest form that any start reached. Other isomers weren't searched for, and may lie lower. The check that follows covers only the members that are marked as within it. On 23 measured adiabatic ionisation energies of transition metals' compounds (small oxides, carbonyls, Cp compounds and three monofluorides), ωB97M-V is off by a mean of 0.22 eV (2.9%), which passes the limit of 5% that was set beforehand, as do its trends."], "members": [{"member": "TaF3", "ωB97M-V": 8.29, "PBE0-D3(BJ)": 8.1, "r²SCAN-D4": 7.97, "B2GP-PLYP-D3(BJ)": 8.19, "CCSD(T)": 8.27}, {"member": "TaF2(OH)", "ωB97M-V": 7.58, "PBE0-D3(BJ)": 7.39, "r²SCAN-D4": 7.27, "B2GP-PLYP-D3(BJ)": 7.48, "CCSD(T)": 7.57}, {"member": "Ta(OH)3", "ωB97M-V": 6.34, "PBE0-D3(BJ)": 6.17, "r²SCAN-D4": 6.07, "B2GP-PLYP-D3(BJ)": 6.25, "CCSD(T)": 6.36}], "agreement": {"margin": 0.05, "all methods": {"on_each_member's_sign": {"agree": 3, "disagree": 0}, "on_each_pair's_order": {"agree": 3, "disagree": 0}}, "PBE0-D3(BJ) against ωB97M-V": {"on_each_member's_sign": {"agree": 3, "disagree": 0}, "on_each_pair's_order": {"agree": 3, "disagree": 0}, "mean_difference": -0.183, "mean_absolute_difference_as_percent_of_the_mean_size": 2.5, "mean_absolute_difference_in_changes_between_members_as_percent_of_their_mean_size": 1.0}, "r²SCAN-D4 against ωB97M-V": {"on_each_member's_sign": {"agree": 3, "disagree": 0}, "on_each_pair's_order": {"agree": 3, "disagree": 0}, "mean_difference": -0.3, "mean_absolute_difference_as_percent_of_the_mean_size": 4.1, "mean_absolute_difference_in_changes_between_members_as_percent_of_their_mean_size": 2.6}, "B2GP-PLYP-D3(BJ) against ωB97M-V": {"on_each_member's_sign": {"agree": 3, "disagree": 0}, "on_each_pair's_order": {"agree": 3, "disagree": 0}, "mean_difference": -0.0967, "mean_absolute_difference_as_percent_of_the_mean_size": 1.3, "mean_absolute_difference_in_changes_between_members_as_percent_of_their_mean_size": 0.5}, "CCSD(T) against ωB97M-V": {"on_each_member's_sign": {"agree": 3, "disagree": 0}, "on_each_pair's_order": {"agree": 3, "disagree": 0}, "mean_difference": -0.00333, "mean_absolute_difference_as_percent_of_the_mean_size": 0.2, "mean_absolute_difference_in_changes_between_members_as_percent_of_their_mean_size": 2.1}}}, {"quantity": "the adiabatic electron affinity, in eV", "methods_and_checks": ["Single points in PySCF, in a triple-zeta basis with diffuse functions (quadruple zeta for CCSD(T)), on ωB97X-D3(BJ) structures, with a shared spin–orbit shift and, unless the value is vertical, zero-point energy. A member may never have been made. Each ion has the lowest form that any start reached. Other isomers weren't searched for, and may lie lower. The check that follows covers only the members that are marked as within it. On 36 measured adiabatic electron affinities of transition metals' compounds (mostly oxides and carbonyls, with only two halides), ωB97M-V is off by a mean of 0.20 eV (9.8%), which passes the limit of 12% that was set beforehand, as do its trends."], "members": [{"member": "TaF3", "ωB97M-V": 0.69, "PBE0-D3(BJ)": 0.75, "r²SCAN-D4": 0.76, "B2GP-PLYP-D3(BJ)": 0.73, "CCSD(T)": 0.76}, {"member": "TaF2(OH)", "ωB97M-V": 0.42, "PBE0-D3(BJ)": 0.53, "r²SCAN-D4": 0.57, "B2GP-PLYP-D3(BJ)": 0.48, "CCSD(T)": 0.54}, {"member": "Ta(OH)3", "note": "In ωB97M-V the anion lies above the neutral and a free electron, so it's at best metastable. In the reference determinant of B2GP-PLYP-D3(BJ), Ta(OH)3⁻ is a mixture of spins (⟨S²⟩ is 0.93, against 0.75 for a pure doublet), which makes B2GP-PLYP-D3(BJ) less sure.", "ωB97M-V": -0.11, "PBE0-D3(BJ)": 0.03, "r²SCAN-D4": 0.07, "B2GP-PLYP-D3(BJ)": -0.1, "CCSD(T)": 0.02}], "agreement": {"margin": 0.05, "all methods": {"on_each_member's_sign": {"agree": 2, "disagree": 1}, "on_each_pair's_order": {"agree": 3, "disagree": 0}}, "PBE0-D3(BJ) against ωB97M-V": {"on_each_member's_sign": {"agree": 2, "disagree": 0, "too_close_to_tell": 1}, "on_each_pair's_order": {"agree": 3, "disagree": 0}, "mean_difference": 0.103, "mean_absolute_difference_as_percent_of_the_mean_size": 25.4, "mean_absolute_difference_in_changes_between_members_as_percent_of_their_mean_size": 10.0}, "r²SCAN-D4 against ωB97M-V": {"on_each_member's_sign": {"agree": 2, "disagree": 1}, "on_each_pair's_order": {"agree": 3, "disagree": 0}, "mean_difference": 0.133, "mean_absolute_difference_as_percent_of_the_mean_size": 32.8, "mean_absolute_difference_in_changes_between_members_as_percent_of_their_mean_size": 13.7}, "B2GP-PLYP-D3(BJ) against ωB97M-V": {"on_each_member's_sign": {"agree": 3, "disagree": 0}, "on_each_pair's_order": {"agree": 3, "disagree": 0}, "mean_difference": 0.0367, "mean_absolute_difference_as_percent_of_the_mean_size": 9.0, "mean_absolute_difference_in_changes_between_members_as_percent_of_their_mean_size": 6.2}, "CCSD(T) against ωB97M-V": {"on_each_member's_sign": {"agree": 2, "disagree": 0, "too_close_to_tell": 1}, "on_each_pair's_order": {"agree": 3, "disagree": 0}, "mean_difference": 0.107, "mean_absolute_difference_as_percent_of_the_mean_size": 26.2, "mean_absolute_difference_in_changes_between_members_as_percent_of_their_mean_size": 7.5}}}, {"quantity": "the peak of the total cross section for ionisation by electrons, in Å²", "methods_and_checks": ["The binary-encounter-Bethe (BEB) model, on PySCF's Hartree–Fock orbitals with its threshold moved to DFT's ionisation energy, or on G₀W₀'s levels from ωB97X-D3(BJ). Both have core potentials beyond Ne. On 1 measured peak cross section of a transition metal's compound, BEB on Hartree–Fock's levels is off by 0.30 Å² (2.0%), but that is too few to judge."], "members": [{"member": "TaF3", "BEB on Hartree–Fock's levels": 6.88, "BEB on G₀W₀'s levels": 8.19}, {"member": "TaF2(OH)", "BEB on Hartree–Fock's levels": 7.99, "BEB on G₀W₀'s levels": 9.44}, {"member": "Ta(OH)3", "BEB on Hartree–Fock's levels": 10.6, "BEB on G₀W₀'s levels": 12.5}], "agreement": {"BEB on G₀W₀'s levels against BEB on Hartree–Fock's levels": {"on_each_member's_sign": {"agree": 3, "disagree": 0}, "on_each_pair's_order": {"agree": 3, "disagree": 0}, "mean_difference": 1.55, "mean_absolute_difference_as_percent_of_the_mean_size": 18.3, "mean_absolute_difference_in_changes_between_members_as_percent_of_their_mean_size": 15.9}}}, {"quantity": "the mean static electronic polarisability, in Å³", "methods_and_checks": ["ωB97M-V without its VV10 term, in PySCF, with all electrons in x2c-TZVPPall and diffuse functions. The polarisability is the electronic part alone, from the dipole in small static fields. The check that follows covers only the members that are marked as within it. On 16 measured polarisabilities (of hydrides, halides, three metallocenes and OsO4), ωB97M-V is off by a mean of 0.31 Å³ (3.6%), which passes the limit of 6% that was set beforehand, as do its trends."], "members": [{"member": "TaF3", "ωB97M-V": 7.23}, {"member": "TaF2(OH)", "ωB97M-V": 8.19}, {"member": "Ta(OH)3", "ωB97M-V": 10.4}]}]}